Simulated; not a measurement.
{"formula": "Sr3Al3NbSi2O14", "space_group": "P321", "property": "Seebeck coefficient against doping and temperature", "of": {"carriers": "electrons"}, "method": {"name": "Boltzmann equation at a constant relaxation time, on HSE06's bands with spin–orbit coupling, as our own script fitted them to its levels and r²SCAN's", "program": "The DFT code and BoltzTraP2 26.3.1"}, "notes": ["BoltzTraP2 interpolated the bands from 45 k-points that symmetry leaves distinct, and misses further points near the edges by about 2 meV.", "Each mass is that of one parabolic band with as many electrons and the same conductivity or Seebeck coefficient.", "While one sign of carrier conducts, the coefficient depends on how the relaxation time changes with energy, and not on its length. The second set of values has scattering in proportion to the density of states, which in doped crystals missed measurements by more, nearly always falling short, and sometimes had the wrong sign.", "Doping only moves the Fermi level in the static crystal's bands, which is crude at 10²¹ per cm³. Phonon drag and polarons are left out, and whether the crystal can be so doped or so heated isn't calculated.", "The remaining notes are on the crystal's structure and ground state.", "In a wide-gap oxide of Ti, V, Nb, Ta, Mo or W, the gap in r²SCAN is typically 0 to 15% below the measured edge of absorption, by our tests."], "caution": "Some of these results are doubtful; see the notes after them.", "values": {"net_doping_per_cm3": [1e+18, 1e+19, 1e+20, 1e+21], "seebeck_coefficient_microvolt_per_K": {"300 K": [-778, -579, -380, -176], "600 K": [-798, -600, -401, -196], "900 K": [-812, -613, -414, -212]}, "seebeck_coefficient_with_scattering_by_density_of_states_microvolt_per_K": {"300 K": [-766, -568, -371, -176], "600 K": [-795, -596, -398, -194], "900 K": [-818, -620, -421, -220]}, "seebeck_coefficient_by_axis_microvolt_per_K": {"a": {"300 K": [-705, -507, -308, -111], "600 K": [-769, -570, -372, -175], "900 K": [-808, -609, -411, -214]}, "c": {"300 K": [-780, -581, -382, -178], "600 K": [-799, -600, -401, -197], "900 K": [-812, -613, -414, -212]}}, "conductivity_over_relaxation_time_1e18_per_ohm_m_s": {"300 K": [0.0052, 0.052, 0.52, 5.0], "600 K": [0.0038, 0.038, 0.38, 3.6], "900 K": [0.0028, 0.028, 0.28, 2.6]}, "conductivity_over_relaxation_time_by_axis_1e18_per_ohm_m_s": {"a": {"300 K": [0.0002, 0.0019, 0.019, 0.13], "600 K": [9.6e-05, 0.00095, 0.0094, 0.08], "900 K": [6.5e-05, 0.00065, 0.0064, 0.058]}, "c": {"300 K": [0.015, 0.15, 1.5, 15], "600 K": [0.011, 0.11, 1.1, 11], "900 K": [0.0084, 0.083, 0.83, 7.7]}}, "fermi_level_above_the_conduction_band_bottom_eV": {"300 K": [-0.18, -0.12, -0.06, 0.01], "600 K": [-0.4, -0.28, -0.16, -0.03], "900 K": [-0.64, -0.46, -0.28, -0.09]}, "conductivity_mass_in_electron_masses": {"300 K": [5.5, 5.5, 5.5, 5.6], "600 K": [7.3, 7.3, 7.4, 7.9], "900 K": [10, 10, 10, 11]}, "seebeck_mass_in_electron_masses": {"300 K": [9.0, 9.0, 8.9, 7.8], "600 K": [5.3, 5.3, 5.2, 4.7], "900 K": [3.9, 3.9, 3.9, 3.5]}, "highest_power_factor_over_relaxation_time_1e10_W_per_m_K2_s": {"300 K": 16, "600 K": 14, "900 K": 12}, "doping_at_that_power_factor_per_cm3": {"300 K": 9e+20, "600 K": 1e+21, "900 K": 1e+21}, "seebeck_coefficient_at_that_power_factor_microvolt_per_K": {"300 K": -191, "600 K": -200, "900 K": -212}, "gap_of_these_bands_eV": 5.64}, "structure": {"cell": {"a": 8.229, "c": 5.009}, "sites": [["Sr", "3e", 0.426, 0, 0], ["Al", "3f", 0.7421, 0, 0.5], ["Nb", "1a", 0, 0, 0], ["Si", "2d", "1/3", "2/3", 0.4708], ["O", "2d", "1/3", "2/3", 0.7897], ["O", "6g", 0.1026, 0.2231, 0.7632], ["O", "6g", 0.1649, 0.6938, 0.3412]], "relaxed_in": "r²SCAN", "starting_structure": "a calculated one from the Materials Cloud three-dimensional crystals database, as copied in the data set Massive Atomic Diversity"}, "ground_state": {"method": "r²SCAN", "program": "dft", "energy_above_hull_meV_per_atom": 0, "magnetic_order": "none"}, "notes_on_the_results": {"notes": ["The electrons are so heavy that they may hop rather than move in bands, which the calculation assumes.", "The bands are r²SCAN's, corrected by a fit to HSE06's own levels at 36 k-points. Near the edges the fit misses a point that is left out of it by about 1 meV, on average.", "The bands have a gap of 5.64 eV, against a gap of 4.51 eV in r²SCAN with spin–orbit coupling.", "Within 0.3 eV of their bottom, the conduction bands have minima at Γ (one valley), at L (one valley, 0.02 eV higher), at H (one valley, 0.10 eV higher) and at a point near k = (0, 0, 0.19) (2 valleys, with one spin, 0.27 eV higher). Here k is in the reciprocal axes of the conventional cell. Valleys with a barrier of under 15 meV between them count as one. Where the coupling parts the spins, a valley that is named for a point may lie beside it.", "The values without an axis are for grains of all orientations side by side. It can conduct under 5% as well in the plane of a and b as it does at best, so the coefficient there is of little use.", "The highest power factor is sought among the dopings of 10¹⁷ to 10²¹ per cm³ that give the coefficient the carriers' own sign, and leave the Fermi level within 0.5 eV of the gap. At 900 K it is still rising at one of those limits."], "on_the_method": {"known_error": "In our only tests with gaps over 1 eV in r²SCAN, on three oxides and TiCoSb, whose gaps reach 2.2 eV, it fell short of all 14 measured coefficients, typically by a third."}}, "run_times": {"this_property": ["r²SCAN+SOC single point with band energies, 3 runs (23 atoms, 36 k-points): from 22 s (bands at 6 k-points) to 78 s (bands at 58 k-points) on 16 vCPUs (AMD EPYC), summing to 2.3 min.", "Gaussian-process model of a hybrid's correction to the bands, 3 runs: 2 s each on 4 vCPUs (AMD EPYC), summing to 6 s.", "HSE06+SOC single point with band energies, 2 runs (23 atoms, 16 k-points, light settings): 6.9 min (bands at 12 k-points) and 7.6 min (bands at 18 k-points) on 16 vCPUs (AMD EPYC).", "BoltzTraP2, band interpolation and Boltzmann transport (23 atoms, 34 bands, 45 irreducible k-points): 9 s on 4 vCPUs (AMD EPYC).", "BoltzTraP2, band interpolation and search for valleys (23 atoms, 34 bands, 45 irreducible k-points): 3 s on 4 vCPUs (AMD EPYC).", "Together these used 4.5 vCPU-hours."]}}